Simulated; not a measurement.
{"formula": "FrPaTe3", "space_group": "Pm-3m", "property": "band gap", "method": {"name": "HSE06, without phonons or spin–orbit coupling, but for the values that name the coupling", "program": "dft", "known_error": "In our three tests on gaps that end in an empty f level, HSE06 without spin–orbit coupling lay 0 to 1.1 eV above the measured optical gap."}, "notes": ["The change that spin–orbit coupling makes to the gap is from HSE06 made self-consistent with it.", "The remaining notes are on the crystal's structure and ground state.", "Nearly all the compounds of Fr from which the hull is built are copies of like elements' compounds, so a missing competing phase is likelier than usual.", "Few compounds of Pa have been made, so a missing competing phase is likelier than usual.", "The ground state's two gaps alone don't show whether spin–orbit coupling has inverted the bands."], "caution": "Some of these results are doubtful; see the notes after them.", "structure": {"cell": {"a": 5.923}, "sites": [["Fr", "1a", 0, 0, 0], ["Pa", "1b", 0.5, 0.5, 0.5], ["Te", "3c", 0, 0.5, 0.5]], "relaxed_in": "r²SCAN+rVV10", "starting_structure": "a guess, made by putting other elements into another crystal's structure, with its cell estimated from like compounds, by learned potentials and a fit to DFT's volumes"}, "values": {"band_gap_eV": 0.85, "gap_type": "indirect", "valence_top_at": "R", "conduction_bottom_at": "Γ", "least_direct_gap_eV": 0.91, "least_direct_gap_at": "R", "band_gap_with_spin_orbit_eV": 0.48, "gap_type_with_spin_orbit": "direct, or nearly so", "least_direct_gap_with_spin_orbit_eV": 0.48}, "ground_state": {"method": "r²SCAN+rVV10", "program": "dft", "energy_above_hull_meV_per_atom": 0, "band_gap_eV": 0.56, "band_gap_with_spin_orbit_eV": 0.16, "magnetic_order": "none"}, "notes_on_the_results": {"notes": ["In so narrow a gap the coupling may have inverted the bands, which this calculation doesn't check."]}, "run_times": {"this_property": ["HSE06 single point with band energies (5 atoms, 5×5×5 k-mesh, bands at 3 k-points): 14 min on 16 vCPUs (AMD EPYC).", "HSE06 single point (5 atoms, 5×5×5 k-mesh): 17 min on 16 vCPUs (Intel Xeon).", "HSE06+SOC single point with band energies, 2 runs (5 atoms, 5×5×5 k-mesh): 64 min (bands at 3 k-points) and 66 min (bands at 1 k-point) on 32 vCPUs (Intel Xeon).", "Together these used 78 vCPU-hours."]}}